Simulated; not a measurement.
{"formula": "C10H8Cl4O6Pb", "space_group": "C2/c", "property": "doping limits", "method": {"name": "r²SCAN+rVV10 supercells of the charged native defects, at one k-point, corrected for their size, and set against HSE06's band edges", "program": "VASP 6.6.1, with our DFT code for the band edges and the permittivity, and pydefect 0.10.1 for the correction", "known_error": "Where two crystals' limits differed by 0.75 eV or more, the one with the lower value had reached the higher measured carrier density in 26 of 26 p-type pairs, mostly against three oxides, and 36 of 47 n-type ones, and in wide gaps the limits can be too hopeful by 0.7 eV or more."}, "notes": ["A limit is the Fermi level at which the first of these native defects costs nothing, and says nothing of whether a dopant dissolves or is shallow. The growth may be as rich in Cl as the element is at 0 K, and isn't limited by the hot gas.", "The remaining notes are on the crystal's structure and ground state.", "The gap in r²SCAN+rVV10 is typically 20 to 30% too narrow, by our tests."], "caution": "The crystal's structure or ground state is in some doubt; see the notes after the results.", "values": {"host_band_gap_eV": 4.68, "p_type_limit_above_valence_band_eV": null, "n_type_limit_below_conduction_band_eV": null, "growth_for_these_limits": "the only one that competing phases leave", "are_only_lower_bounds": true}, "structure": {"cell": {"a": 12.976, "b": 15.784, "c": 7.795, "beta": 96.84}, "sites": [["Pb", "4e", 0, 0.048, 0.25], ["H", "8f", 0.1599, 0.123, 0.5217], ["H", "8f", 0.1851, 0.4113, 0.5262], ["H", "8f", 0.1924, 0.318, 0.6547], ["H", "8f", 0.2306, 0.4174, 0.7499], ["C", "8f", 0.1323, 0.1012, 0.8732], ["C", "8f", 0.1434, 0.247, 1.0047], ["C", "8f", 0.1932, 0.1788, 0.9368], ["C", "8f", 0.1999, 0.3179, 0.0673], ["C", "8f", 0.2298, 0.3786, 0.6337], ["O", "8f", 0.1007, 0.0534, 0.9851], ["O", "8f", 0.1166, 0.0873, 0.7144], ["O", "8f", 0.1659, 0.1355, 0.4002], ["Cl", "8f", 0.0116, 0.243, 1.0107], ["Cl", "8f", 0.1372, 0.4038, 0.1435]], "relaxed_in": "r²SCAN+rVV10", "starting_structure": "a measured one from the Crystallography Open Database"}, "ground_state": {"method": "r²SCAN+rVV10", "program": "our DFT code", "energy_above_hull_meV_per_atom": 291, "magnetic_order": "none"}, "notes_on_the_results": {"notes": ["The limits are from vacancies of Pb, H, C, O and Cl; the vacancies of whole CH₄O and C₈Cl₄O₄ groups; interstitial Pb, H, C, O and Cl; the antisites Pb on H, Pb on C, Pb on O, Pb on Cl, H on Pb, H on C, H on O, H on Cl, C on Pb, C on H, C on O, C on Cl, O on Pb, O on H, O on C, O on Cl, Cl on Pb, Cl on H, Cl on C and Cl on O. Of the sites of H and C, only three each were calculated. Net charges are in brackets, with any spin. The elements' usual charges are no guide here, so each is taken with its electrons paired at growing charges of both signs, up to one that is too great for it, and beyond 4 only as far as its ions' full charges lead. Unpaired electrons are tried where one of those states has a level for them. A listed state needn't be the defect's stable one anywhere in the gap, and at a high charge may include carriers that the host traps beside it. A defect that rebuilds its bonds in a way that wasn't calculated may cost less, which would make a limit too hopeful. No group was calculated as an interstitial. The supercell has 116 atoms, and its images lie 12.4 Å apart. There, at one mean-value k-point, away from Γ, VASP relaxed 542 defect structures with PBEsol, and then, with r²SCAN+rVV10, each defect's best at each charge that it held. A relaxation stops, often at its first step in the second functional, once it is predicted to gain under 4 meV more in the first or 8 meV in the second, and that gain is counted. One that runs out of steps may have up to 50 meV left. The size correction (after Kumagai and Oba) uses a static permittivity of 4.3 to 5.6 by axis.", "Aligned by the mean electrostatic potential, HSE06's valence-band top lies 0.55 eV below r²SCAN+rVV10's, and its conduction-band bottom 0.37 eV above r²SCAN+rVV10's, whose gap is 3.76 eV with the supercell's settings. These values leave out spin–orbit coupling, which narrows the ground state's gap by 0.07 eV. HSE06 can make a gap this wide too narrow, and both limits too hopeful. In our tests the limits were up to 0.7 eV too hopeful in main-group oxides and nitrides, and the gaps fell shortest in salts, while those of titanates and a tantalate were about right. The chemical potentials are bounded by the crystal's competing phases, calculated in our DFT code with r²SCAN+rVV10 at 0 K, and by H₂ and O₂ at 1000 K and 1 bar, with free energies from CODATA and the NIST-JANAF tables. Any lower form of its own formula is ignored. These energies put the crystal 291 meV per atom above its competing phases of other formulas, so it is taken as level with them, which narrows the chemical potentials' range or fixes them. No growth is in equilibrium with so unstable a crystal. Its own atoms' chemical potentials are on average 0.29 eV higher than those that are used, and one element's may be many times that, which could shift a limit either way.", "p-type limit: not settled, since a calculation gave no energy for the Pb vacancy (2+), the Pb vacancy (4+), H on Pb (+), H on Pb (3+) and C on Pb (2+), the atoms didn't settle around one form of H on C (+), one form of O on H (+) and one form of Cl on C (+) and the whole cell rearranged around the C₈Cl₄O₄ vacancy (2+), which might pin first. The structures that did settle put it at 1.71 eV or more, counted from the valence-band top into the gap. With the Fermi level at that value, Cl on O (+) costs nothing. This is with chemical potentials, counted from the elements at 0 K, of −2.46 eV for Pb, −0.60 eV for H, 0.00 eV for C, −2.08 eV for O and −0.96 eV for Cl, in equilibrium with elemental C, solid CO₂ from the Materials Project, solid PbCl₂ from the Materials Project, solid (H₃O)Cl from the Materials Project and solid (H₃O)Cl·2H₂O from the Materials Project. By these energies the crystal can't form from H₂ and O₂ at 1000 K and 1 bar (−0.71 eV for H and −1.10 eV for O).", "In that growth, with the Fermi level at the valence-band top, the formation energies, in the order in which the donors would pin it, are −1.71 eV for Cl on O (+), −1.62 eV for H on O (+), −1.47 eV for interstitial H (+), −1.26 eV for the H vacancy (+), −0.75 eV for O on C (+, spin 1/2), −1.47 eV for O on C (2+), −0.44 eV for the O vacancy (2+), 0.43 eV for C on O (2+), 0.40 eV for the O vacancy (+, spin 1/2), 0.70 eV for C on O (+, spin 1/2), 0.76 eV for O on Cl (+), 0.83 eV for Pb on H (+), 3.28 eV for C on H (3+), 1.10 eV for C on H (+), 2.25 eV for C on H (2+, spin 1/2), 1.29 eV for H on C (+), 1.32 eV for interstitial Cl (+), 1.44 eV for Pb on Cl (+), 3.05 eV for interstitial O (2+), 1.78 eV for O on H (+), 2.04 eV for the Cl vacancy (+), 4.37 eV for interstitial C (2+), 4.39 eV for Pb on C (2+), 2.65 eV for the C vacancy (+, spin 1/2), 2.67 eV for interstitial C (+, spin 1/2), 3.84 eV for interstitial O (+, spin 1/2), 3.94 eV for Cl on C (+) and 5.19 eV for Pb on C (+, spin 1/2). Where a defect costs more at a greater charge, by these energies it never takes that charge with the Fermi level in the gap. For the C vacancy (2+), interstitial Pb (2+), a lower form of interstitial C (2+), a lower form of interstitial Cl (+), interstitial Cl (3+), Pb on H (3+), a lower form of Pb on C (2+), Pb on O (2+), Pb on O (4+), a lower form of Pb on Cl (+), C on Pb (4+), C on Cl (+), C on Cl (3+) and Cl on C (3+) there is only a rough estimate from PBEsol, by which each would pin the Fermi level later. Cl on O (+) has 1 C at 1.81 Å and 1 H at 2.13 Å, where O had 1 H at 0.98 Å and 1 C at 1.43 Å, and lies 1.1 Å off the site, and 2 H atoms have moved 0.9 to 1.1 Å away from the defect's site.", "n-type limit: not settled, since a calculation gave no energy for C on Cl (3−) and the atoms didn't settle around H on Pb (−) and Cl on C (−), which might pin first. The structures that did settle put it at 1.97 eV or more, counted from the conduction-band bottom into the gap. With the Fermi level at that value, interstitial H (−) costs nothing. This is in the same growth.", "In that growth, with the Fermi level at the conduction-band bottom, the formation energies, in the order in which the acceptors would pin it, are −1.97 eV for interstitial H (−), −1.71 eV for O on Cl (−), −1.62 eV for interstitial Cl (−), −3.11 eV for the Pb vacancy (2−), −2.49 eV for interstitial O (2−), −1.00 eV for O on H (−), −0.76 eV for the H vacancy (−), −0.74 eV for interstitial O (−, spin 1/2), −1.28 eV for Cl on Pb (2−, spin 1/2), 0.17 eV for the Cl vacancy (−), 0.36 eV for H on O (−), 0.52 eV for Cl on Pb (−), 1.38 eV for C on O (2−), 1.52 eV for O on Pb (2−), 3.17 eV for interstitial Pb (4−, spin 1), 1.16 eV for Cl on O (−), 3.35 eV for Pb on C (2−), 1.72 eV for C on H (−), 3.78 eV for Pb on O (2−), 2.93 eV for C on O (−, spin 1/2), 3.93 eV for Pb on O (−, spin 1/2) and 4.24 eV for Pb on C (−, spin 1/2). For the C vacancy (2−), the O vacancy (2−), a lower form of the Cl vacancy (−), interstitial Pb (2−), interstitial C (2−), Pb on H (−), a lower form of Pb on C (2−), Pb on Cl (−), H on Pb (3−), H on C (−), H on C (3−), C on Pb (2−), C on H (3−), C on Cl (−), a lower form of O on Pb (2−), O on Pb (−), O on H (3−), O on C (2−), O on C (4−), Cl on Pb (3−) and Cl on C (3−) there is only a rough estimate from PBEsol, by which each would pin the Fermi level later. Interstitial H (−) has 1 C at 1.08 Å, and one Cl atom has moved 2.6 Å away from it.", "The H vacancy (3+), the H vacancy (2+), the C vacancy (4+), the C vacancy (3+), the O vacancy (4+), the Cl vacancy (3+), the Cl vacancy (2+), the CH₄O vacancy (2+), the CH₄O vacancy (+), the C₈Cl₄O₄ vacancy (4+), interstitial Pb (4+), interstitial H (3+), interstitial H (2+), interstitial C (4+), interstitial C (3+), interstitial O (4+), interstitial O (3+), Pb on C (4+), Pb on C (3+), Pb on O (6+), Pb on Cl (3+), Pb on Cl (2+), H on C (3+), H on C (2+), H on O (3+), H on O (2+), H on Cl (2+), H on Cl (+), C on O (4+), C on O (3+), C on Cl (5+), O on Pb (2+), O on Pb (+), O on H (3+), O on H (2+), O on C (4+), O on C (3+), O on Cl (3+), O on Cl (2+), Cl on Pb (+), Cl on H (2+), Cl on H (+), Cl on O (3+), Cl on O (2+) and the Pb vacancy (−) are left out, since each doesn't hold that charge here, and takes electrons from the valence band or from distant atoms. The Pb vacancy (4−), the H vacancy (3−), the C vacancy (4−), the O vacancy (4−), the Cl vacancy (3−), the CH₄O vacancy (2−), the CH₄O vacancy (−), the C₈Cl₄O₄ vacancy (2−), interstitial Pb (3−), interstitial H (3−), interstitial C (4−), interstitial O (4−), interstitial Cl (3−), Pb on H (3−), Pb on C (4−), Pb on O (4−), Pb on Cl (3−), H on O (3−), H on Cl (2−), H on Cl (−), C on Pb (4−), C on O (4−), O on Pb (4−), O on C (6−), O on Cl (3−), Cl on Pb (5−), Cl on H (2−), Cl on H (−), Cl on C (5−) and Cl on O (3−) are left out, since each doesn't hold that charge here, and gives electrons to the conduction band or to distant atoms. Interstitial Pb (3+) and C on Cl (4+) are left out, since each gave no energy, so a limit may in truth lie deeper in the gap. Whether a defect holds a charge was tested only in PBEsol or r²SCAN, so a state that is left out might be held with the Fermi level between r²SCAN's band edge and HSE06's. One of the runs for each of the H vacancy (3+), interstitial H (+), interstitial C (2+), interstitial C (4+), interstitial O (2+), interstitial O (4+), interstitial Cl (+), interstitial Cl (3+), Pb on C (2+), Pb on C (4+), Pb on O (2+), Pb on O (4+), Pb on O (6+), H on C (+), H on C (3+), C on Pb (4+), C on H (3+), C on Cl (+), O on H (+), O on C (4+), O on Cl (3+), Cl on Pb (+), Cl on H (2+), Cl on C (3+), Cl on O (3+), the H vacancy (3−), the C vacancy (4−), interstitial H (3−), interstitial C (2−), interstitial O (2−), interstitial O (4−), Pb on C (4−), Pb on O (2−), Pb on Cl (3−), H on O (3−), C on O (4−), C on Cl (−), O on Pb (4−), O on C (2−), O on C (4−), O on C (6−), Cl on Pb (5−), Cl on H (2−), Cl on C (5−), Cl on O (−) and Cl on O (3−) gave no usable energy, so a cheaper form may have been missed. A hole or an electron in a wide orbital that is made of a band's own states is taken to move with that band's edge from r²SCAN to HSE06. The formation energies above include that change, which is 1.10 eV for interstitial C (2+), 0.55 eV for interstitial O (+, spin 1/2), 0.55 eV for Pb on C (+, spin 1/2) and 0.55 eV for O on C (+, spin 1/2).", "The remaining notes are on the crystal's structure and ground state.", "Its volume ends 5% smaller than in the measured structure from which it began."]}, "run_times": {"this_property": ["Our DFT code, r²SCAN single point, 2 runs (58 atoms): 10 s (12 k-points) and 22 s (54 k-points) on 16 vCPUs (AMD EPYC).", "Our DFT code, r²SCAN single point with band energies, 4 runs (58 atoms): from 14 s (12 k-points, bands at 10 k-points) to 28 s (12 k-points, bands at 47 k-points) on 16 vCPUs (AMD EPYC), summing to 79 s.", "Our DFT code, HSE06 single point with band energies (58 atoms, 8 k-points, bands at 1 k-point): 2.4 min on 32 vCPUs (AMD EPYC).", "Our DFT code, r²SCAN DFPT Γ-point phonons, permittivity and Born charges with their ground state (58 atoms, 12 k-points, further k-points of its own for the field's response): 2.6 min on 16 vCPUs (AMD EPYC).", "pydefect, finite-size charge corrections, 519 runs: 2 to 5 s each on 4 vCPUs, summing to 21 min.", "Our DFT code, r²SCAN DFPT permittivity and Born charges with their ground state (58 atoms, 12 k-points, further k-points of its own for the field's response): 42 s on 16 vCPUs (Intel Xeon).", "Our DFT code, RPA@r²SCAN dielectric matrix at one q-point with its ground state (58 atoms, 1 k-point, 3,306 empty bands, 100 eV screening cutoff): 5.6 min on 16 vCPUs (Intel Xeon).", "Our DFT code, DD-RSH-CAM single point (58 atoms, 8 k-points): 3.5 min on 32 vCPUs (Intel Xeon).", "Our DFT code, DD-RSH-CAM's screened stand-in single point with band energies (58 atoms, 8 k-points, bands at 1 k-point): 5.9 min on 32 vCPUs (Intel Xeon).", "Its runs, timed or not, include those on the perfect crystal, and any on an element, but not those behind its hull of competing phases."]}}